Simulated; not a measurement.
{"series": "Au adatoms on Ru(0001), under strain", "what_changes": "the biaxial strain", "about": "These values are gathered from the members' own records, and the series may have further members that aren't given here. A pair of members is compared in the methods that have both. The methods disagree on it if two put it in opposite orders, each by more than any stated margin, and it's otherwise too close to tell if one is within that margin. Signs are counted likewise. A percentage is null where the mean size is within the margin. Agreement between methods doesn't show that they're right.", "quantities": [{"quantity": "barrier for hopping, in the easiest direction, in eV", "methods_and_checks": [{"for": ["3% of biaxial compression", "1.5% of biaxial compression", "1.5% of biaxial tension", "3% of biaxial tension"], "about": "Plane-wave PAW in the DFT code. Sites and paths were searched on a learned potential that was corrected to each member's first method, and were converged in every semilocal one, while any hybrid's values are single points. A barrier for hopping is the highest saddle on the lowest route that was found from the adatom's lowest site to a copy of it, less that site's energy. On flat faces, mostly of metals, r²SCAN+rVV10's barriers have a median error of 26% against 87 measurements, which misses our mark of 20%. No strained, capped, alloyed or partly covered metal was among them."}, {"for": ["no strain"], "about": "Plane-wave PAW in the DFT code. Sites and paths were searched on a learned potential that was corrected to each member's first method, and were converged in every semilocal one, while any hybrid's values are single points. A barrier for hopping is the highest saddle on the lowest route that was found from the adatom's lowest site to a copy of it, less that site's energy. On flat faces, mostly of metals, r²SCAN+rVV10's barriers have a median error of 26% against 87 measurements, which misses our mark of 20%."}], "members": [{"member": "3% of biaxial compression", "r²SCAN+rVV10": 0.098, "PBEsol": 0.101, "RPBE": 0.079}, {"member": "1.5% of biaxial compression", "note": "Its own record lists a doubt.", "r²SCAN+rVV10": 0.105, "PBEsol": 0.108, "RPBE": 0.084}, {"member": "no strain", "note": "Its own record lists a doubt.", "r²SCAN+rVV10": 0.111, "PBEsol": 0.116, "RPBE": 0.089}, {"member": "1.5% of biaxial tension", "note": "Its own record lists a doubt.", "r²SCAN+rVV10": 0.117, "PBEsol": 0.123, "RPBE": 0.093}, {"member": "3% of biaxial tension", "r²SCAN+rVV10": 0.122, "PBEsol": 0.13, "RPBE": 0.097}], "agreement": {"margin": 0.02, "all methods": {"on_each_member's_sign": {"agree": 5, "disagree": 0}, "on_each_pair's_order": {"agree": 0, "disagree": 0, "too_close_to_tell": 10}}, "PBEsol against r²SCAN+rVV10": {"on_each_member's_sign": {"agree": 5, "disagree": 0}, "on_each_pair's_order": {"agree": 1, "disagree": 0, "too_close_to_tell": 9}, "mean_difference": 0.005, "mean_absolute_difference_as_percent_of_the_mean_size": 4.5, "mean_absolute_difference_in_changes_between_members_as_percent_of_their_mean_size": null}, "RPBE against r²SCAN+rVV10": {"on_each_member's_sign": {"agree": 5, "disagree": 0}, "on_each_pair's_order": {"agree": 0, "disagree": 0, "too_close_to_tell": 10}, "mean_difference": -0.0222, "mean_absolute_difference_as_percent_of_the_mean_size": 20.1, "mean_absolute_difference_in_changes_between_members_as_percent_of_their_mean_size": null}}}, {"quantity": "adsorption energy, in eV", "methods_and_checks": ["Plane-wave PAW in the DFT code. Sites and paths were searched on a learned potential that was corrected to each member's first method, and were converged in every semilocal one, while any hybrid's values are single points. An adsorption energy is from the clean slab and the free atom, and is negative where the atom binds. Against 26 measured adsorption energies of metal atoms, nearly all on metals, r²SCAN+rVV10's median error is 26% (0.53 eV; always guessing the measured median gives 15%), and it binds too strongly in 21. That misses our mark of 10%."], "members": [{"member": "3% of biaxial compression", "r²SCAN+rVV10": -3.652, "PBEsol": -3.564, "RPBE": -2.659}, {"member": "1.5% of biaxial compression", "note": "Its own record lists a doubt.", "r²SCAN+rVV10": -3.711, "PBEsol": -3.629, "RPBE": -2.712}, {"member": "no strain", "note": "Its own record lists a doubt.", "r²SCAN+rVV10": -3.76, "PBEsol": -3.68, "RPBE": -2.755}, {"member": "1.5% of biaxial tension", "note": "Its own record lists a doubt.", "r²SCAN+rVV10": -3.801, "PBEsol": -3.721, "RPBE": -2.79}, {"member": "3% of biaxial tension", "r²SCAN+rVV10": -3.827, "PBEsol": -3.75, "RPBE": -2.817}], "agreement": {"margin": 0.02, "all methods": {"on_each_member's_sign": {"agree": 5, "disagree": 0}, "on_each_pair's_order": {"agree": 10, "disagree": 0}}, "PBEsol against r²SCAN+rVV10": {"on_each_member's_sign": {"agree": 5, "disagree": 0}, "on_each_pair's_order": {"agree": 10, "disagree": 0}, "mean_difference": 0.0814, "mean_absolute_difference_as_percent_of_the_mean_size": 2.2, "mean_absolute_difference_in_changes_between_members_as_percent_of_their_mean_size": 5.5}, "RPBE against r²SCAN+rVV10": {"on_each_member's_sign": {"agree": 5, "disagree": 0}, "on_each_pair's_order": {"agree": 10, "disagree": 0}, "mean_difference": 1.0, "mean_absolute_difference_as_percent_of_the_mean_size": 26.8, "mean_absolute_difference_in_changes_between_members_as_percent_of_their_mean_size": 10.7}}}]}